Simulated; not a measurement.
{"formula": "Rb2Pr2USe6", "space_group": "C2/m", "property": "electric field gradients and quadrupole couplings", "method": {"name": "r²SCAN+rVV10", "program": "our DFT code", "known_error": "In our tests on 74 crystals, none a known magnet or with a U, 83 quadrupole couplings lay typically 10% from the measured ones, but small ones can be far off, and in four salts with nearly degenerate d orbitals Fe's Mössbauer splittings were mostly 1.6 to 3 times too large."}, "notes": ["The gradients are for atoms at rest. Vzz is the tensor's principal value of largest size. A coupling is the size of eQVzz/h, for the isotope's tabulated quadrupole moment Q (Stone, IAEA, INDC(NDS)-0833, 2021). A site's number counts its element's sites in the structure's order.", "Spin–orbit coupling is left out, which can move the gradients at and beside U. In our tests it moved some heavy elements' by next to nothing, and Bi's in Bi₂Se₃ by over half.", "Any hyperfine field from the 4f moments of Pr is left out.", "The remaining notes are on the crystal's structure and ground state.", "Pr is calculated as trivalent, with its 4f electrons held in the core, so their moment and levels are left out. Its PAW file is pslibrary's, regenerated with an added f projector that was set by agreement with VASP.", "A partly filled 5f shell has several states in r²SCAN, and a calculation can end in one that is up to 0.1 eV per atom above the lowest, with another gap and another ranking of the magnetic orders.", "The ground state's moments on uranium are the spins alone, without the orbital moments that spin–orbit coupling brings. The real moments on uranium, and their order, may be quite different, or they may vanish.", "r²SCAN puts the filled 5f levels of uranium too high and the empty ones too low, so the real gap may be much wider than r²SCAN's.", "The ground state's values with spin–orbit coupling are our DFT code's without it, plus the changes that VASP finds in r²SCAN, since our DFT code can't add it with our PAW files that hold 4f electrons in the core.", "r²SCAN+rVV10 can choose the wrong magnetic order, or give one to a crystal that really has none."], "caution": "The crystal's structure or ground state is in some doubt; see the notes after the results.", "values": {"sites": {"Rb": {"Vzz_1e21_V_per_m2": -3.72, "asymmetry": 0.15, "Vzz_axis": "at 42° to its shortest bond (to Se)", "isotope": "87Rb", "quadrupole_coupling_size_MHz": 12.0, "highest_NQR_line_MHz": 6.02}, "Pr": {"Vzz_1e21_V_per_m2": null}, "U": {"Vzz_1e21_V_per_m2": null}, "Se1": {"Vzz_1e21_V_per_m2": -1.22, "asymmetry": 0.17}, "Se2": {"Vzz_1e21_V_per_m2": -1.29, "asymmetry": 0.41}}}, "structure": {"cell": {"a": 7.442, "b": 12.847, "c": 8.401, "beta": 107.58}, "sites": [["Rb", "4g", 0, 0.1704, 0], ["Pr", "4h", 0, 0.3335, 0.5], ["U", "2c", 0, 0, 0.5], ["Se", "4i", 0.2505, 0, 0.3024], ["Se", "8j", 0.2275, 0.1607, 0.6985]], "relaxed_in": "r²SCAN+rVV10", "starting_structure": "a calculated one from the Alexandria database"}, "ground_state": {"method": "r²SCAN+rVV10", "program": "our DFT code", "energy_above_hull_meV_per_atom": 23, "magnetic_order_without_4f_moments": "antiferromagnetic"}, "notes_on_the_results": {"notes": ["In 10²¹ V/m², Vzz comes out as +4.15 (asymmetry 0.10) at Pr. That isn't given as a value, since the 4f electrons are frozen as a round shell, which leaves out their own gradient.", "In 10²¹ V/m², Vzz comes out as +6.48 (asymmetry 0.47) at U. That isn't given as a value, since the f shell may be partly filled, and this calculation can't be relied on for which of its orbitals are filled.", "The gradients are those of the magnetic state, whose order, uneven filling of the orbitals or slight distortion can give a site a gradient or an asymmetry that the structure's symmetry forbids. Where it makes a site's atoms differ, the largest is given. Vzz runs from −1.29 to −0.83 at Se2. An NQR line leaves out the hyperfine field of that order, which would split it.", "The remaining notes are on the crystal's structure and ground state.", "In its magnetic order, a distortion strains the crystal by up to 0.2%, which is averaged out in the structure that is given."]}, "run_times": {"this_property": ["Our DFT code, r²SCAN+rVV10 single point with electric field gradients (22 atoms, 64 k-points, spin-polarised): 25 min on 16 vCPUs (Intel Xeon)."]}}